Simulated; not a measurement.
{"formula": "MnZrSe3", "space_group": "C2/m", "property": "electric field gradients and quadrupole couplings", "method": {"name": "r²SCAN", "program": "dft", "known_error": "In our tests on 74 crystals, none a known magnet or with a U, 83 quadrupole couplings lay typically 10% from the measured ones, but small ones can be far off, and in four salts with nearly degenerate d orbitals Fe's Mössbauer splittings were mostly 1.6 to 3 times too large."}, "notes": ["The gradients are for atoms at rest. Vzz is the tensor's principal value of largest size. A coupling is the size of eQVzz/h, for the isotope's tabulated quadrupole moment Q (Stone, IAEA, INDC(NDS)-0833, 2021). A site's number counts its element's sites in the structure's order.", "The gradients are those of the magnetic state, whose order, uneven filling of the orbitals or slight distortion can give a site a gradient or an asymmetry that the structure's symmetry forbids. Where it makes a site's atoms differ, the largest is given. An NQR line leaves out the hyperfine field of that order, which would split it.", "The remaining notes are on the crystal's structure and ground state.", "r²SCAN can choose the wrong magnetic order, or give one to a crystal that really has none."], "caution": "Some of these results are doubtful; see the notes after them.", "values": {"sites": {"Mn": {"Vzz_1e21_V_per_m2": 2.01, "asymmetry": 0.12, "Vzz_axis": "towards a neighbouring Se", "isotope": "55Mn", "quadrupole_coupling_size_MHz": 16.0, "highest_NQR_line_MHz": 4.8}, "Zr": {"Vzz_1e21_V_per_m2": 1.4, "asymmetry": 0.18, "isotope": "91Zr", "quadrupole_coupling_size_MHz": 5.96, "highest_NQR_line_MHz": 1.78}, "Se1": {"Vzz_1e21_V_per_m2": -7.48, "asymmetry": 0.32}, "Se2": {"Vzz_1e21_V_per_m2": 3.29, "asymmetry": 0.83}}}, "structure": {"cell": {"a": 6.604, "b": 11.887, "c": 6.619, "beta": 109.81}, "sites": [["Mn", "4g", 0, 0.1636, 0], ["Zr", "4h", 0, 0.3391, 0.5], ["Se", "4i", 0.2522, 0, 0.2524], ["Se", "8j", 0.2459, 0.3201, 0.2496]], "relaxed_in": "r²SCAN", "starting_structure": "a calculated one from the Alexandria database"}, "ground_state": {"method": "r²SCAN", "program": "dft", "energy_above_hull_meV_per_atom": 85, "magnetic_order": "antiferromagnetic"}, "notes_on_the_results": {"notes": ["By Löwdin's projections, Mn's d orbitals hold 5.36 electrons, and dxy + dx²−y² − (dxz + dyz)/2 − dz² is +0.03, with z along the axis of Vzz. These counts move charge from anions to cations, so they compare only between sites with like neighbours, and to about 0.03 electron. A positive imbalance makes Vzz more positive, but uneven p orbitals, which aren't counted, often outweigh it.", "Where the asymmetry is near 1, Vzz's sign and axis say little.", "The remaining notes are on the crystal's structure and ground state.", "Without a U, the gap in r²SCAN of a compound with moments on an open d shell can be several times too narrow."]}, "run_times": {"this_property": ["r²SCAN single point with electric field gradients (20 atoms, 96 k-points, spin-polarised): 55 s on 16 vCPUs (AMD EPYC).", "r²SCAN single point (20 atoms, 96 k-points, spin-polarised): 62 s on 16 vCPUs (Intel Xeon).", "Together these used 31 vCPU-minutes."]}}